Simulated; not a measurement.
{"material": "amorphous La₀.₉Be₀.₁O₁.₄₅ on 4H-SiC", "family": "amorphous insulators on GaN and silicon carbide", "design": {"channel": "4H-SiC", "host": "La", "guest": "Be", "share": 0.1, "nitrogen": 0}, "what": "one periodic stack of amorphous La₀.₉Be₀.₁O₁.₄₅ and 4H-SiC(0001), with two interfaces", "formula": "Be4La32C120H24O64Si120", "method": "Quenched from the melt with the learned potential PET-MAD, and partly relaxed in r²SCAN with the channel's inner planes held. The barriers use this stack's line-up, HSE06 edges for the channel, and dielectric-dependent PBE0 edges for the vibrating glass. The channel is two mirrored halves, whose backs are capped with hydrogen and face each other across a gap.", "check_against_measurements": {"summary": "Barriers for holes were compared with 18 photoemission values from three groups, mostly of simple oxides on GaN. A change of insulator within one group's values was 0.63 eV off, against 1.03 eV for predicting no change, but among the metal oxides alone it was hardly better than predicting no change. Barriers for electrons failed the same check (1.6 eV off, no better than no change), and oxynitrides, the interface's own dipole and the other properties are unchecked.", "properties": {"barrier for holes": {"bar": "missed, with an error in a change of 0.63 eV, where 0.5 was allowed and predicting no change gives 1.03", "least_change_taken_as_resolved": "0.65 eV"}}, "failed": {"barrier for electrons": "an error in a change of 1.63 eV, against a bar of 0.50 and 1.60 for predicting no change"}}, "known_limit": "Against 12 measured cases on GaN and SiC, ten of this method's conduction edges were within about 0.8 eV, as often high as low. MgO's was about 3 eV too low, and that of an oxide of Al and Ti 1.5 eV too high. So a change in the barrier for electrons between insulators was no better than predicting none.", "caveats": ["By our own rule, a cell is partly crystallised if its cations' strongest Bragg peak is over half a perfect crystal's. Glassy ones have 0.15 to 0.4 of it, and some lie between.", "The hybrid's gaps of these glasses can miss those of real films by about 2 eV either way. Silica's is 9.9 eV against a measured 8.9 (Afanas'ev and Stesmans, 2000), and MgO's barriers on GaN are 2.3 eV for holes and 0.1 for electrons, against a measured 1.2 and 2.8 (Supardan and colleagues, 2019)."], "quench_ps": 13.8, "partly_crystallised": false, "strongest_bragg_peak_of_the_cations": 0.292, "barriers_ev": {"electrons": -0.48, "holes": 2.609}, "r2scan_gap_at_one_k_point_ev": 1.734, "largest_force_left_ev_angstrom": 0.07, "structure_from_learned_potential": {"lattice_angstrom": [[9.228, 5.328, 0.0], [-9.228, 5.328, 0.0], [0.0, 0.0, 46.435]], "sites_fractional": [["Si", 0.0042, 0.503, 0.5907], ["Si", 0.1654, 0.8334, 0.5906], ["Si", 0.9952, 0.994, 0.5914], ["Si", 0.1678, 0.3363, 0.5905], ["Si", 0.3377, 0.6707, 0.589], ["Si", 0.3358, 0.1669, 0.5928], ["Si", 0.4984, 0.5046, 0.5888], ["Si", 0.6665, 0.8313, 0.5868], ["Si", 0.5063, 0.0001, 0.5904], ["Si", 0.6696, 0.3326, 0.5911], ["Si", 0.8278, 0.662, 0.5903], ["Si", 0.8356, 0.1677, 0.5903], ["C", 0.1691, 0.6689, 0.577], ["C", 0.336, 0.001, 0.578], ["C", 0.1663, 0.1648, 0.5787], ["C", 0.3319, 0.501, 0.5757], ["C", 0.5017, 0.8348, 0.575], ["C", 0.5011, 0.3348, 0.5783], ["C", 0.6663, 0.6649, 0.5749], ["C", 0.8343, 0.0007, 0.5765], ["C", 0.6694, 0.1679, 0.5767], ["C", 0.8349, 0.4989, 0.5771], ["C", 0.9974, 0.8304, 0.5771], ["C", 0.0011, 0.3347, 0.5769], ["Si", 0.1669, 0.667, 0.5361], ["Si", 0.3337, 0.0004, 0.5367], ["Si", 0.1667, 0.166, 0.5369], ["Si", 0.3328, 0.5, 0.5355], ["Si", 0.4999, 0.8337, 0.5352], ["Si", 0.5, 0.3332, 0.5366], ["Si", 0.6667, 0.666, 0.5351], ["Si", 0.834, 0.0006, 0.5358], ["Si", 0.6672, 0.167, 0.5361], ["Si", 0.8336, 0.4996, 0.5363], ["Si", 0.9995, 0.8329, 0.5363], ["Si", 0.0, 0.3336, 0.5361], ["C", 0.1667, 0.5, 0.5225], ["C", 0.3333, 0.8333, 0.5225], ["C", 0.1667, 1.0, 0.5225], ["C", 0.3333, 0.3333, 0.5225], ["C", 0.5, 0.6667, 0.5225], ["C", 0.5, 0.1667, 0.5225], ["C", 0.6667, 0.5, 0.5225], ["C", 0.8333, 0.8333, 0.5225], ["C", 0.6667, 1.0, 0.5225], ["C", 0.8333, 0.3333, 0.5225], ["C", 0.0, 0.6667, 0.5225], ["C", 0.0, 0.1667, 0.5225], ["Si", 0.1667, 0.5, 0.4817], ["Si", 0.3333, 0.8333, 0.4817], ["Si", 0.1667, 1.0, 0.4817], ["Si", 0.3333, 0.3333, 0.4817], ["Si", 0.5, 0.6667, 0.4817], ["Si", 0.5, 0.1667, 0.4817], ["Si", 0.6667, 0.5, 0.4817], ["Si", 0.8333, 0.8333, 0.4817], ["Si", 0.6667, 1.0, 0.4817], ["Si", 0.8333, 0.3333, 0.4817], ["Si", 0.0, 0.6667, 0.4817], ["Si", 0.0, 0.1667, 0.4817], ["C", 0.1667, 0.6667, 0.4681], ["C", 0.3333, 0.0, 0.4681], ["C", 0.1667, 0.1667, 0.4681], ["C", 0.3333, 0.5, 0.4681], ["C", 0.5, 0.8333, 0.4681], ["C", 0.5, 0.3333, 0.4681], ["C", 0.6667, 0.6667, 0.4681], ["C", 0.8333, 0.0, 0.4681], ["C", 0.6667, 0.1667, 0.4681], ["C", 0.8333, 0.5, 0.4681], ["C", 0.0, 0.8333, 0.4681], ["C", 0.0, 0.3333, 0.4681], ["Si", 0.1667, 0.6667, 0.4275], ["Si", 0.3333, 0.0, 0.4275], ["Si", 0.1667, 0.1667, 0.4275], ["Si", 0.3333, 0.5, 0.4275], ["Si", 0.5, 0.8333, 0.4275], ["Si", 0.5, 0.3333, 0.4275], ["Si", 0.6667, 0.6667, 0.4275], ["Si", 0.8333, 0.0, 0.4275], ["Si", 0.6667, 0.1667, 0.4275], ["Si", 0.8333, 0.5, 0.4275], ["Si", 0.0, 0.8333, 0.4275], ["Si", 0.0, 0.3333, 0.4275], ["C", 1.0, 0.5, 0.4141], ["C", 0.1667, 0.8333, 0.4141], ["C", 0.0, 0.0, 0.4141], ["C", 0.1667, 0.3333, 0.4141], ["C", 0.3333, 0.6667, 0.4141], ["C", 0.3333, 0.1667, 0.4141], ["C", 0.5, 0.5, 0.4141], ["C", 0.6667, 0.8333, 0.4141], ["C", 0.5, 1.0, 0.4141], ["C", 0.6667, 0.3333, 0.4141], ["C", 0.8333, 0.6667, 0.4141], ["C", 0.8333, 0.1667, 0.4141], ["Si", 1.0, 0.5, 0.3733], ["Si", 0.1667, 0.8333, 0.3733], ["Si", 0.0, 0.0, 0.3733], ["Si", 0.1667, 0.3333, 0.3733], ["Si", 0.3333, 0.6667, 0.3733], ["Si", 0.3333, 0.1667, 0.3733], ["Si", 0.5, 0.5, 0.3733], ["Si", 0.6667, 0.8333, 0.3733], ["Si", 0.5, 1.0, 0.3733], ["Si", 0.6667, 0.3333, 0.3733], ["Si", 0.8333, 0.6667, 0.3733], ["Si", 0.8333, 0.1667, 0.3733], ["C", 0.1667, 0.6667, 0.3597], ["C", 0.3333, 0.0, 0.3597], ["C", 0.1667, 0.1667, 0.3597], ["C", 0.3333, 0.5, 0.3597], ["C", 0.5, 0.8333, 0.3597], ["C", 0.5, 0.3333, 0.3597], ["C", 0.6667, 0.6667, 0.3597], ["C", 0.8333, 0.0, 0.3597], ["C", 0.6667, 0.1667, 0.3597], ["C", 0.8333, 0.5, 0.3597], ["C", 0.0, 0.8333, 0.3597], ["C", 0.0, 0.3333, 0.3597], ["H", 0.1667, 0.6667, 0.3366], ["H", 0.3333, 0.0, 0.3366], ["H", 0.1667, 0.1667, 0.3366], ["H", 0.3333, 0.5, 0.3366], ["H", 0.5, 0.8333, 0.3366], ["H", 0.5, 0.3333, 0.3366], ["H", 0.6667, 0.6667, 0.3366], ["H", 0.8333, 0.0, 0.3366], ["H", 0.6667, 0.1667, 0.3366], ["H", 0.8333, 0.5, 0.3366], ["H", 0.0, 0.8333, 0.3366], ["H", 0.0, 0.3333, 0.3366], ["Si", 0.0053, 0.5098, 0.9997], ["Si", 0.1656, 0.8398, 0.0012], ["Si", 0.9943, 0.9962, 0.0001], ["Si", 0.1655, 0.3363, 0.9975], ["Si", 0.3309, 0.6708, 0.0], ["Si", 0.3315, 0.168, 0.9983], ["Si", 0.5029, 0.4996, 0.0002], ["Si", 0.6627, 0.8312, 0.9985], ["Si", 0.497, 0.0034, 0.999], ["Si", 0.6749, 0.3348, 0.0005], ["Si", 0.8349, 0.6648, 0.001], ["Si", 0.8288, 0.1622, 0.9998], ["C", 0.1682, 0.6723, 0.0143], ["C", 0.3336, 0.0048, 0.0135], ["C", 0.1641, 0.168, 0.0119], ["C", 0.3333, 0.5014, 0.0122], ["C", 0.4994, 0.8359, 0.0125], ["C", 0.5021, 0.3325, 0.0126], ["C", 0.6668, 0.6676, 0.0131], ["C", 0.8289, 0.9968, 0.0133], ["C", 0.6654, 0.1651, 0.0138], ["C", 0.8366, 0.5013, 0.0144], ["C", 0.9975, 0.8338, 0.0146], ["C", 0.9988, 0.3352, 0.0117], ["Si", 0.1669, 0.6676, 0.0545], ["Si", 0.3338, 0.0013, 0.0541], ["Si", 0.1663, 0.1671, 0.0534], ["Si", 0.333, 0.4999, 0.0536], ["Si", 0.5002, 0.8341, 0.0538], ["Si", 0.5002, 0.3327, 0.0538], ["Si", 0.6667, 0.6672, 0.0541], ["Si", 0.8322, 0.999, 0.0541], ["Si", 0.6662, 0.1661, 0.0542], ["Si", 0.8341, 0.5001, 0.0546], ["Si", 0.9995, 0.8335, 0.0546], ["Si", 0.9999, 0.3336, 0.0534], ["C", 0.1667, 0.5, 0.0677], ["C", 0.3333, 0.8333, 0.0677], ["C", 0.1667, 1.0, 0.0677], ["C", 0.3333, 0.3333, 0.0677], ["C", 0.5, 0.6667, 0.0677], ["C", 0.5, 0.1667, 0.0677], ["C", 0.6667, 0.5, 0.0677], ["C", 0.8333, 0.8333, 0.0677], ["C", 0.6667, 1.0, 0.0677], ["C", 0.8333, 0.3333, 0.0677], ["C", 0.0, 0.6667, 0.0677], ["C", 0.0, 0.1667, 0.0677], ["Si", 0.1667, 0.5, 0.1084], ["Si", 0.3333, 0.8333, 0.1084], ["Si", 0.1667, 1.0, 0.1084], ["Si", 0.3333, 0.3333, 0.1084], ["Si", 0.5, 0.6667, 0.1084], ["Si", 0.5, 0.1667, 0.1084], ["Si", 0.6667, 0.5, 0.1084], ["Si", 0.8333, 0.8333, 0.1084], ["Si", 0.6667, 1.0, 0.1084], ["Si", 0.8333, 0.3333, 0.1084], ["Si", 0.0, 0.6667, 0.1084], ["Si", 0.0, 0.1667, 0.1084], ["C", 0.1667, 0.6667, 0.122], ["C", 0.3333, 0.0, 0.122], ["C", 0.1667, 0.1667, 0.122], ["C", 0.3333, 0.5, 0.122], ["C", 0.5, 0.8333, 0.122], ["C", 0.5, 0.3333, 0.122], ["C", 0.6667, 0.6667, 0.122], ["C", 0.8333, 0.0, 0.122], ["C", 0.6667, 0.1667, 0.122], ["C", 0.8333, 0.5, 0.122], ["C", 0.0, 0.8333, 0.122], ["C", 0.0, 0.3333, 0.122], ["Si", 0.1667, 0.6667, 0.1627], ["Si", 0.3333, 0.0, 0.1627], ["Si", 0.1667, 0.1667, 0.1627], ["Si", 0.3333, 0.5, 0.1627], ["Si", 0.5, 0.8333, 0.1627], ["Si", 0.5, 0.3333, 0.1627], ["Si", 0.6667, 0.6667, 0.1627], ["Si", 0.8333, 0.0, 0.1627], ["Si", 0.6667, 0.1667, 0.1627], ["Si", 0.8333, 0.5, 0.1627], ["Si", 0.0, 0.8333, 0.1627], ["Si", 0.0, 0.3333, 0.1627], ["C", 1.0, 0.5, 0.1761], ["C", 0.1667, 0.8333, 0.1761], ["C", 0.0, 0.0, 0.1761], ["C", 0.1667, 0.3333, 0.1761], ["C", 0.3333, 0.6667, 0.1761], ["C", 0.3333, 0.1667, 0.1761], ["C", 0.5, 0.5, 0.1761], ["C", 0.6667, 0.8333, 0.1761], ["C", 0.5, 1.0, 0.1761], ["C", 0.6667, 0.3333, 0.1761], ["C", 0.8333, 0.6667, 0.1761], ["C", 0.8333, 0.1667, 0.1761], ["Si", 1.0, 0.5, 0.2169], ["Si", 0.1667, 0.8333, 0.2169], ["Si", 0.0, 0.0, 0.2169], ["Si", 0.1667, 0.3333, 0.2169], ["Si", 0.3333, 0.6667, 0.2169], ["Si", 0.3333, 0.1667, 0.2169], ["Si", 0.5, 0.5, 0.2169], ["Si", 0.6667, 0.8333, 0.2169], ["Si", 0.5, 1.0, 0.2169], ["Si", 0.6667, 0.3333, 0.2169], ["Si", 0.8333, 0.6667, 0.2169], ["Si", 0.8333, 0.1667, 0.2169], ["C", 0.1667, 0.6667, 0.2305], ["C", 0.3333, 0.0, 0.2305], ["C", 0.1667, 0.1667, 0.2305], ["C", 0.3333, 0.5, 0.2305], ["C", 0.5, 0.8333, 0.2305], ["C", 0.5, 0.3333, 0.2305], ["C", 0.6667, 0.6667, 0.2305], ["C", 0.8333, 0.0, 0.2305], ["C", 0.6667, 0.1667, 0.2305], ["C", 0.8333, 0.5, 0.2305], ["C", 0.0, 0.8333, 0.2305], ["C", 0.0, 0.3333, 0.2305], ["H", 0.1667, 0.6667, 0.2535], ["H", 0.3333, 0.0, 0.2535], ["H", 0.1667, 0.1667, 0.2535], ["H", 0.3333, 0.5, 0.2535], ["H", 0.5, 0.8333, 0.2535], ["H", 0.5, 0.3333, 0.2535], ["H", 0.6667, 0.6667, 0.2535], ["H", 0.8333, 0.0, 0.2535], ["H", 0.6667, 0.1667, 0.2535], ["H", 0.8333, 0.5, 0.2535], ["H", 0.0, 0.8333, 0.2535], ["H", 0.0, 0.3333, 0.2535], ["La", 0.5899, 0.7889, 0.7213], ["O", 0.8076, 0.6476, 0.6251], ["O", 0.9165, 0.9814, 0.8419], ["La", 0.1211, 0.5558, 0.8495], ["O", 0.3324, 0.7842, 0.8533], ["O", 0.5078, 0.7083, 0.8003], ["La", 0.7599, 0.8606, 0.8025], ["La", 0.5711, 0.4257, 0.6583], ["O", 0.2251, 0.421, 0.831], ["La", 0.1447, 0.1635, 0.6573], ["O", 0.6184, 0.4423, 0.844], ["O", 0.9872, 0.919, 0.7821], ["O", 0.5121, 0.4977, 0.9647], ["O", 0.4113, 0.7714, 0.9084], ["O", 0.6787, 0.2487, 0.7601], ["O", 0.3439, 0.3668, 0.6785], ["O", 0.8118, 0.5203, 0.6809], ["O", 0.7398, 0.5446, 0.7825], ["O", 0.4228, 0.8475, 0.748], ["O", 0.5195, 0.7018, 0.6704], ["La", 0.1262, 0.1433, 0.9311], ["O", 0.0138, 0.5082, 0.6263], ["O", 0.675, 0.329, 0.6267], ["O", 0.323, 0.6755, 0.9647], ["O", 0.8568, 0.3673, 0.8365], ["La", 0.354, 0.3418, 0.727], ["La", 0.2579, 0.5326, 0.6643], ["La", 0.8015, 0.5128, 0.8765], ["O", 0.2915, 0.1617, 0.8442], ["La", 0.5381, 0.325, 0.9336], ["O", 0.2781, 0.1009, 0.7448], ["La", 0.9097, 0.3435, 0.9339], ["O", 0.4939, 0.0091, 0.9635], ["O", 0.9783, 0.9786, 0.6268], ["Be", 0.5844, 0.5105, 0.7732], ["O", 0.9638, 0.4129, 0.732], ["Be", 0.0753, 0.3878, 0.7153], ["O", 0.9886, 0.6936, 0.8431], ["Be", 0.4482, 0.8396, 0.8775], ["O", 0.6033, 0.9696, 0.8745], ["O", 0.7095, 0.2951, 0.9038], ["La", 0.3937, 0.3897, 0.8587], ["O", 0.363, 0.6822, 0.6241], ["La", 0.1802, 0.7408, 0.9311], ["O", 0.5228, 0.9963, 0.6253], ["La", 0.4204, 0.8708, 0.8066], ["La", 0.8697, 0.1939, 0.766], ["O", 0.8389, 0.6556, 0.966], ["O", 0.8155, 0.1454, 0.9647], ["O", 0.7154, 0.0548, 0.8069], ["O", 0.3258, 0.3388, 0.9068], ["La", 0.9638, 0.7617, 0.6615], ["La", 0.3935, 0.5606, 0.9333], ["La", 0.1861, 0.6877, 0.7308], ["La", 0.0083, 0.9518, 0.7305], ["O", 0.5757, 0.0023, 0.6923], ["O", 0.9148, 0.142, 0.906], ["Be", 0.5152, 0.6841, 0.6356], ["La", 0.4877, 0.0879, 0.7311], ["O", 0.0227, 0.5343, 0.9646], ["O", 0.3283, 0.1748, 0.9627], ["O", 0.0484, 0.8796, 0.906], ["O", 0.9874, 0.723, 0.7377], ["O", 0.654, 0.8132, 0.6218], ["O", 0.5477, 0.3101, 0.7085], ["La", 0.0102, 0.7178, 0.7929], ["O", 0.6542, 0.8228, 0.9621], ["O", 0.8384, 0.1678, 0.6259], ["O", 0.1666, 0.3435, 0.9614], ["O", 0.7847, 0.9609, 0.7501], ["O", 0.3417, 0.169, 0.6286], ["O", 0.6998, 0.3378, 0.9656], ["La", 0.7265, 0.9674, 0.6586], ["O", 0.2422, 0.5022, 0.7216], ["La", 0.218, 0.1305, 0.7937], ["O", 0.8338, 0.8727, 0.6919], ["La", 0.2966, 0.5018, 0.7848], ["O", 0.0349, 0.3014, 0.6865], ["La", 0.8241, 0.1325, 0.8591], ["O", 0.1178, 0.2536, 0.7628], ["O", 0.9778, 0.9826, 0.9649], ["O", 0.1714, 0.3474, 0.6255], ["La", 0.348, 0.9419, 0.6585], ["La", 0.8676, 0.3533, 0.6584], ["O", 0.0365, 0.5376, 0.897], ["La", 0.6542, 0.322, 0.8091], ["O", 0.4471, 0.3741, 0.7854], ["La", 0.0972, 0.9345, 0.8585], ["O", 0.1591, 0.8322, 0.6259], ["O", 0.162, 0.8547, 0.9668], ["O", 0.2363, 0.9281, 0.8047], ["O", 0.4943, 0.5296, 0.6239], ["O", 0.5644, 0.5704, 0.7438], ["La", 0.6304, 0.9895, 0.9302], ["O", 0.6487, 0.5639, 0.9064], ["La", 0.7742, 0.4795, 0.7309], ["La", 0.8206, 0.7794, 0.9328], ["O", 0.2, 0.7131, 0.6826], ["O", 0.1859, 0.6397, 0.7933], ["O", 0.1631, 0.9847, 0.6847]]}, "structure_after_r2scan": {"lattice_angstrom": [[9.228, 5.328, 0.0], [-9.228, 5.328, 0.0], [0.0, 0.0, 46.435]], "sites_fractional": [["Si", 0.0036, 0.5022, 0.5908], ["Si", 0.1655, 0.8327, 0.5904], ["Si", 0.994, 0.9923, 0.5913], ["Si", 0.1671, 0.3356, 0.5905], ["Si", 0.3373, 0.6696, 0.589], ["Si", 0.3362, 0.1661, 0.5927], ["Si", 0.4981, 0.5039, 0.5888], ["Si", 0.6658, 0.8302, 0.5868], ["Si", 0.5061, 0.9992, 0.5901], ["Si", 0.6697, 0.3315, 0.5909], ["Si", 0.8272, 0.6608, 0.5902], ["Si", 0.8351, 0.1663, 0.5902], ["C", 0.1687, 0.668, 0.5771], ["C", 0.3358, 0.0002, 0.578], ["C", 0.1661, 0.1641, 0.5789], ["C", 0.3314, 0.4999, 0.5757], ["C", 0.5011, 0.8338, 0.575], ["C", 0.5013, 0.3343, 0.5784], ["C", 0.6661, 0.6645, 0.5749], ["C", 0.8337, 0.9996, 0.5765], ["C", 0.6691, 0.1668, 0.5766], ["C", 0.8347, 0.4983, 0.5771], ["C", 0.9973, 0.8294, 0.5771], ["C", 0.0005, 0.3339, 0.577], ["Si", 0.1669, 0.6667, 0.5361], ["Si", 0.3338, 0.0002, 0.5366], ["Si", 0.1665, 0.1658, 0.537], ["Si", 0.3326, 0.4999, 0.5356], ["Si", 0.4998, 0.8335, 0.5352], ["Si", 0.5001, 0.3333, 0.5366], ["Si", 0.6667, 0.6659, 0.5351], ["Si", 0.8337, 0.0003, 0.5358], ["Si", 0.6673, 0.1668, 0.536], ["Si", 0.8336, 0.4995, 0.5363], ["Si", 0.9993, 0.8325, 0.5363], ["Si", 0.9998, 0.3335, 0.5362], ["C", 0.1667, 0.5, 0.5225], ["C", 0.3333, 0.8333, 0.5225], ["C", 0.1667, 1.0, 0.5225], ["C", 0.3333, 0.3333, 0.5225], ["C", 0.5, 0.6667, 0.5225], ["C", 0.5, 0.1667, 0.5225], ["C", 0.6667, 0.5, 0.5225], ["C", 0.8333, 0.8333, 0.5225], ["C", 0.6667, 1.0, 0.5225], ["C", 0.8333, 0.3333, 0.5225], ["C", 0.0, 0.6667, 0.5225], ["C", 0.0, 0.1667, 0.5225], ["Si", 0.1667, 0.5, 0.4817], ["Si", 0.3333, 0.8333, 0.4817], ["Si", 0.1667, 1.0, 0.4817], ["Si", 0.3333, 0.3333, 0.4817], ["Si", 0.5, 0.6667, 0.4817], ["Si", 0.5, 0.1667, 0.4817], ["Si", 0.6667, 0.5, 0.4817], ["Si", 0.8333, 0.8333, 0.4817], ["Si", 0.6667, 1.0, 0.4817], ["Si", 0.8333, 0.3333, 0.4817], ["Si", 0.0, 0.6667, 0.4817], ["Si", 0.0, 0.1667, 0.4817], ["C", 0.1667, 0.6667, 0.4681], ["C", 0.3333, 0.0, 0.4681], ["C", 0.1667, 0.1667, 0.4681], ["C", 0.3333, 0.5, 0.4681], ["C", 0.5, 0.8333, 0.4681], ["C", 0.5, 0.3333, 0.4681], ["C", 0.6667, 0.6667, 0.4681], ["C", 0.8333, 0.0, 0.4681], ["C", 0.6667, 0.1667, 0.4681], ["C", 0.8333, 0.5, 0.4681], ["C", 0.0, 0.8333, 0.4681], ["C", 0.0, 0.3333, 0.4681], ["Si", 0.1667, 0.6667, 0.4275], ["Si", 0.3333, 0.0, 0.4275], ["Si", 0.1667, 0.1667, 0.4275], ["Si", 0.3333, 0.5, 0.4275], ["Si", 0.5, 0.8333, 0.4275], ["Si", 0.5, 0.3333, 0.4275], ["Si", 0.6667, 0.6667, 0.4275], ["Si", 0.8333, 0.0, 0.4275], ["Si", 0.6667, 0.1667, 0.4275], ["Si", 0.8333, 0.5, 0.4275], ["Si", 0.0, 0.8333, 0.4275], ["Si", 0.0, 0.3333, 0.4275], ["C", 1.0, 0.5, 0.4141], ["C", 0.1667, 0.8333, 0.4141], ["C", 0.0, 0.0, 0.4141], ["C", 0.1667, 0.3333, 0.4141], ["C", 0.3333, 0.6667, 0.4141], ["C", 0.3333, 0.1667, 0.4141], ["C", 0.5, 0.5, 0.4141], ["C", 0.6667, 0.8333, 0.4141], ["C", 0.5, 1.0, 0.4141], ["C", 0.6667, 0.3333, 0.4141], ["C", 0.8333, 0.6667, 0.4141], ["C", 0.8333, 0.1667, 0.4141], ["Si", 1.0, 0.5, 0.3733], ["Si", 0.1667, 0.8333, 0.3733], ["Si", 0.0, 0.0, 0.3733], ["Si", 0.1667, 0.3333, 0.3733], ["Si", 0.3333, 0.6667, 0.3733], ["Si", 0.3333, 0.1667, 0.3733], ["Si", 0.5, 0.5, 0.3733], ["Si", 0.6667, 0.8333, 0.3733], ["Si", 0.5, 1.0, 0.3733], ["Si", 0.6667, 0.3333, 0.3733], ["Si", 0.8333, 0.6667, 0.3733], ["Si", 0.8333, 0.1667, 0.3733], ["C", 0.1667, 0.6667, 0.3597], ["C", 0.3333, 0.0, 0.3597], ["C", 0.1667, 0.1667, 0.3597], ["C", 0.3333, 0.5, 0.3597], ["C", 0.5, 0.8333, 0.3597], ["C", 0.5, 0.3333, 0.3597], ["C", 0.6667, 0.6667, 0.3597], ["C", 0.8333, 0.0, 0.3597], ["C", 0.6667, 0.1667, 0.3597], ["C", 0.8333, 0.5, 0.3597], ["C", 0.0, 0.8333, 0.3597], ["C", 0.0, 0.3333, 0.3597], ["H", 0.1667, 0.6667, 0.3366], ["H", 0.3333, 0.0, 0.3366], ["H", 0.1667, 0.1667, 0.3366], ["H", 0.3333, 0.5, 0.3366], ["H", 0.5, 0.8333, 0.3366], ["H", 0.5, 0.3333, 0.3366], ["H", 0.6667, 0.6667, 0.3366], ["H", 0.8333, 0.0, 0.3366], ["H", 0.6667, 0.1667, 0.3366], ["H", 0.8333, 0.5, 0.3366], ["H", 0.0, 0.8333, 0.3366], ["H", 0.0, 0.3333, 0.3366], ["Si", 0.0039, 0.5083, 1.0], ["Si", 0.1653, 0.839, 0.0015], ["Si", 0.9936, 0.9949, 0.0005], ["Si", 0.1642, 0.3349, 0.9978], ["Si", 0.3305, 0.6702, 0.0004], ["Si", 0.3317, 0.1672, 0.9987], ["Si", 0.5032, 0.4993, 0.0004], ["Si", 0.6627, 0.8308, 0.999], ["Si", 0.4964, 0.0027, 0.9994], ["Si", 0.6747, 0.3341, 0.0009], ["Si", 0.8347, 0.6646, 0.0013], ["Si", 0.8275, 0.1606, 0.0002], ["C", 0.1674, 0.6713, 0.0144], ["C", 0.3331, 0.0039, 0.0138], ["C", 0.1638, 0.1671, 0.0119], ["C", 0.333, 0.5005, 0.0121], ["C", 0.4991, 0.8353, 0.0127], ["C", 0.5021, 0.3322, 0.0128], ["C", 0.6667, 0.6672, 0.0133], ["C", 0.829, 0.9964, 0.0137], ["C", 0.6649, 0.1644, 0.0141], ["C", 0.8361, 0.501, 0.0146], ["C", 0.9975, 0.8331, 0.0147], ["C", 0.9979, 0.334, 0.0118], ["Si", 0.1666, 0.6675, 0.0545], ["Si", 0.3337, 0.0011, 0.0542], ["Si", 0.1661, 0.1668, 0.0535], ["Si", 0.3329, 0.4997, 0.0536], ["Si", 0.5001, 0.834, 0.0538], ["Si", 0.5003, 0.3326, 0.0538], ["Si", 0.6667, 0.6671, 0.0541], ["Si", 0.832, 0.9988, 0.0542], ["Si", 0.666, 0.1659, 0.0543], ["Si", 0.8341, 0.5001, 0.0546], ["Si", 0.9994, 0.8332, 0.0547], ["Si", 0.9996, 0.3334, 0.0535], ["C", 0.1667, 0.5, 0.0677], ["C", 0.3333, 0.8333, 0.0677], ["C", 0.1667, 1.0, 0.0677], ["C", 0.3333, 0.3333, 0.0677], ["C", 0.5, 0.6667, 0.0677], ["C", 0.5, 0.1667, 0.0677], ["C", 0.6667, 0.5, 0.0677], ["C", 0.8333, 0.8333, 0.0677], ["C", 0.6667, 1.0, 0.0677], ["C", 0.8333, 0.3333, 0.0677], ["C", 0.0, 0.6667, 0.0677], ["C", 0.0, 0.1667, 0.0677], ["Si", 0.1667, 0.5, 0.1084], ["Si", 0.3333, 0.8333, 0.1084], ["Si", 0.1667, 1.0, 0.1084], ["Si", 0.3333, 0.3333, 0.1084], ["Si", 0.5, 0.6667, 0.1084], ["Si", 0.5, 0.1667, 0.1084], ["Si", 0.6667, 0.5, 0.1084], ["Si", 0.8333, 0.8333, 0.1084], ["Si", 0.6667, 1.0, 0.1084], ["Si", 0.8333, 0.3333, 0.1084], ["Si", 0.0, 0.6667, 0.1084], ["Si", 0.0, 0.1667, 0.1084], ["C", 0.1667, 0.6667, 0.122], ["C", 0.3333, 0.0, 0.122], ["C", 0.1667, 0.1667, 0.122], ["C", 0.3333, 0.5, 0.122], ["C", 0.5, 0.8333, 0.122], ["C", 0.5, 0.3333, 0.122], ["C", 0.6667, 0.6667, 0.122], ["C", 0.8333, 0.0, 0.122], ["C", 0.6667, 0.1667, 0.122], ["C", 0.8333, 0.5, 0.122], ["C", 0.0, 0.8333, 0.122], ["C", 0.0, 0.3333, 0.122], ["Si", 0.1667, 0.6667, 0.1627], ["Si", 0.3333, 0.0, 0.1627], ["Si", 0.1667, 0.1667, 0.1627], ["Si", 0.3333, 0.5, 0.1627], ["Si", 0.5, 0.8333, 0.1627], ["Si", 0.5, 0.3333, 0.1627], ["Si", 0.6667, 0.6667, 0.1627], ["Si", 0.8333, 0.0, 0.1627], ["Si", 0.6667, 0.1667, 0.1627], ["Si", 0.8333, 0.5, 0.1627], ["Si", 0.0, 0.8333, 0.1627], ["Si", 0.0, 0.3333, 0.1627], ["C", 1.0, 0.5, 0.1761], ["C", 0.1667, 0.8333, 0.1761], ["C", 0.0, 0.0, 0.1761], ["C", 0.1667, 0.3333, 0.1761], ["C", 0.3333, 0.6667, 0.1761], ["C", 0.3333, 0.1667, 0.1761], ["C", 0.5, 0.5, 0.1761], ["C", 0.6667, 0.8333, 0.1761], ["C", 0.5, 1.0, 0.1761], ["C", 0.6667, 0.3333, 0.1761], ["C", 0.8333, 0.6667, 0.1761], ["C", 0.8333, 0.1667, 0.1761], ["Si", 1.0, 0.5, 0.2169], ["Si", 0.1667, 0.8333, 0.2169], ["Si", 0.0, 0.0, 0.2169], ["Si", 0.1667, 0.3333, 0.2169], ["Si", 0.3333, 0.6667, 0.2169], ["Si", 0.3333, 0.1667, 0.2169], ["Si", 0.5, 0.5, 0.2169], ["Si", 0.6667, 0.8333, 0.2169], ["Si", 0.5, 1.0, 0.2169], ["Si", 0.6667, 0.3333, 0.2169], ["Si", 0.8333, 0.6667, 0.2169], ["Si", 0.8333, 0.1667, 0.2169], ["C", 0.1667, 0.6667, 0.2305], ["C", 0.3333, 0.0, 0.2305], ["C", 0.1667, 0.1667, 0.2305], ["C", 0.3333, 0.5, 0.2305], ["C", 0.5, 0.8333, 0.2305], ["C", 0.5, 0.3333, 0.2305], ["C", 0.6667, 0.6667, 0.2305], ["C", 0.8333, 0.0, 0.2305], ["C", 0.6667, 0.1667, 0.2305], ["C", 0.8333, 0.5, 0.2305], ["C", 0.0, 0.8333, 0.2305], ["C", 0.0, 0.3333, 0.2305], ["H", 0.1667, 0.6667, 0.2535], ["H", 0.3333, 0.0, 0.2535], ["H", 0.1667, 0.1667, 0.2535], ["H", 0.3333, 0.5, 0.2535], ["H", 0.5, 0.8333, 0.2535], ["H", 0.5, 0.3333, 0.2535], ["H", 0.6667, 0.6667, 0.2535], ["H", 0.8333, 0.0, 0.2535], ["H", 0.6667, 0.1667, 0.2535], ["H", 0.8333, 0.5, 0.2535], ["H", 0.0, 0.8333, 0.2535], ["H", 0.0, 0.3333, 0.2535], ["La", 0.584, 0.7786, 0.7209], ["O", 0.8058, 0.645, 0.6251], ["O", 0.8975, 0.9627, 0.8426], ["La", 0.1187, 0.5505, 0.8488], ["O", 0.3373, 0.7687, 0.8523], ["O", 0.5062, 0.6932, 0.798], ["La", 0.7562, 0.8519, 0.8014], ["La", 0.5716, 0.4228, 0.6572], ["O", 0.2156, 0.4108, 0.8299], ["La", 0.1439, 0.1581, 0.656], ["O", 0.6062, 0.4203, 0.8453], ["O", 0.9875, 0.9147, 0.7828], ["O", 0.513, 0.497, 0.9648], ["O", 0.4044, 0.7599, 0.9085], ["O", 0.6757, 0.2424, 0.7595], ["O", 0.3434, 0.3627, 0.6779], ["O", 0.8121, 0.5174, 0.681], ["O", 0.7369, 0.5402, 0.783], ["O", 0.4195, 0.8368, 0.7474], ["O", 0.519, 0.6969, 0.6704], ["La", 0.1279, 0.1359, 0.9322], ["O", 0.0123, 0.5078, 0.6265], ["O", 0.6758, 0.3269, 0.6265], ["O", 0.3219, 0.6743, 0.965], ["O", 0.851, 0.3576, 0.8367], ["La", 0.3539, 0.3345, 0.7257], ["La", 0.2568, 0.5279, 0.6635], ["La", 0.7978, 0.4988, 0.8767], ["O", 0.2733, 0.1521, 0.8439], ["La", 0.5413, 0.3234, 0.9344], ["O", 0.2776, 0.094, 0.744], ["La", 0.9119, 0.3373, 0.9346], ["O", 0.4919, 0.0085, 0.9639], ["O", 0.9755, 0.9748, 0.6267], ["Be", 0.5815, 0.5063, 0.7731], ["O", 0.9651, 0.4106, 0.7327], ["Be", 0.0745, 0.3801, 0.716], ["O", 0.9863, 0.6884, 0.8425], ["Be", 0.4457, 0.8267, 0.8777], ["O", 0.5985, 0.9606, 0.8759], ["O", 0.7088, 0.2837, 0.9047], ["La", 0.3845, 0.3808, 0.8583], ["O", 0.363, 0.6811, 0.6243], ["La", 0.1767, 0.7357, 0.9321], ["O", 0.5226, 0.9959, 0.6252], ["La", 0.4219, 0.8607, 0.806], ["La", 0.8647, 0.1849, 0.7652], ["O", 0.8387, 0.656, 0.9663], ["O", 0.8126, 0.1412, 0.9652], ["O", 0.7047, 0.042, 0.8064], ["O", 0.3243, 0.3349, 0.9066], ["La", 0.9663, 0.756, 0.6605], ["La", 0.3856, 0.552, 0.9345], ["La", 0.1821, 0.6822, 0.7294], ["La", 0.0065, 0.9477, 0.7295], ["O", 0.5723, 0.9936, 0.6923], ["O", 0.9132, 0.1325, 0.9062], ["Be", 0.514, 0.6822, 0.6354], ["La", 0.4847, 0.079, 0.7304], ["O", 0.0212, 0.5305, 0.9647], ["O", 0.3302, 0.1756, 0.9631], ["O", 0.0532, 0.8837, 0.9068], ["O", 0.9844, 0.7184, 0.7379], ["O", 0.6527, 0.8116, 0.6218], ["O", 0.5458, 0.3003, 0.7071], ["La", 0.0121, 0.7147, 0.7922], ["O", 0.6536, 0.8212, 0.9626], ["O", 0.8392, 0.165, 0.626], ["O", 0.1634, 0.3404, 0.9615], ["O", 0.7813, 0.9524, 0.7497], ["O", 0.3431, 0.1673, 0.6286], ["O", 0.7009, 0.3365, 0.966], ["La", 0.728, 0.9635, 0.6583], ["O", 0.2418, 0.498, 0.7217], ["La", 0.218, 0.124, 0.7928], ["O", 0.8374, 0.8722, 0.6913], ["La", 0.2884, 0.4918, 0.7838], ["O", 0.0329, 0.2929, 0.6872], ["La", 0.8171, 0.1223, 0.86], ["O", 0.1108, 0.2426, 0.7611], ["O", 0.9758, 0.9795, 0.9654], ["O", 0.1696, 0.346, 0.6257], ["La", 0.3508, 0.9431, 0.6578], ["La", 0.8675, 0.3492, 0.6579], ["O", 0.0341, 0.5308, 0.8971], ["La", 0.6521, 0.3168, 0.8087], ["O", 0.4433, 0.3684, 0.7848], ["La", 0.0826, 0.9274, 0.8589], ["O", 0.1607, 0.833, 0.6258], ["O", 0.1628, 0.8548, 0.9669], ["O", 0.2472, 0.9269, 0.802], ["O", 0.4931, 0.528, 0.624], ["O", 0.5666, 0.5602, 0.7425], ["La", 0.6251, 0.9849, 0.931], ["O", 0.6577, 0.5577, 0.9067], ["La", 0.7702, 0.4735, 0.7305], ["La", 0.8173, 0.7768, 0.9333], ["O", 0.1971, 0.7086, 0.6818], ["O", 0.1806, 0.629, 0.7941], ["O", 0.1634, 0.982, 0.6847]]}, "definitions": "The barrier for holes is the channel's valence edge less the insulator's, and that for electrons is the insulator's conduction edge less the channel's. By our own rule, the glass's valence edge passes over one filled level for every 20 anions, which in oxides usually puts it 0.2 to 0.7 eV under the highest, and with nitrogen can put it further. Its conduction edge passes over up to as many empty levels that are spread over fewer than ten atoms.", "run_times": ["r²SCAN and HSE06 on the channel's crystal (8 atoms): 8 s on 16 vCPUs (Intel Xeon).", "melt, quench and vibrations of the glass with PET-MAD, 6 runs (93 atoms): 639 to 1,946 s each on 4 vCPUs (AMD EPYC, Intel Xeon).", "r²SCAN relaxation of the glass in the DFT code, 6 runs (93 atoms): 213 to 962 s each on 16 vCPUs (AMD EPYC).", "levels of the glass in the DFT code, once with HSE06 and twice with dielectric-dependent PBE0, 6 runs (93 atoms): 287 to 859 s each on 16 vCPUs (AMD EPYC, Intel Xeon).", "melt and quench of the insulator on the channel with PET-MAD, 10 runs (268 atoms): 669 to 3,653 s each on 16 vCPUs (AMD EPYC, Intel Xeon).", "r²SCAN relaxation of the stack in the DFT code, 10 runs (364 atoms): 246 to 548 s each on 16 vCPUs (AMD EPYC, Intel Xeon)."]}